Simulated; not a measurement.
{"film": "amorphous InGaZnO₄ (cooled at 270 K/ps)", "defect": "one added H", "method": "Plane-wave PAW DFT in VASP 6.6.1, with the potentials In_d, Ga_d_GW, Zn, O and H, at 450 eV, in a periodic amorphous cell of about 72 metal atoms, made self-consistent at the one k-point (¼, ¼, ¼). Each run begins with a rough one in PBEsol, which in a charged cell gives a BRMIX warning, as it starts from neutral atoms. Every run is a single point at a structure that r²SCAN relaxed in our DFT code, in a cell that a learned potential had quenched. A defect's structure is a minimum from a search about one site. It needn't be the lowest there, nor its charge the stable one. The cell has one defect for about 100 O, and a uniform background cancels any charge. Its O are matched to the perfect film's by the least movement, which also names any vacant site, and a distance from the defect is from the nearest of that site and its H. r²SCAN and LAK are meta-GGAs, and HSE06 is a screened hybrid. A shift is a core electron's binding energy, as XPS sees it, less its element's mean in the perfect cell. An initial-state shift has no hole, and is that of the depth of r²SCAN's 1s level, for the metals too. A shift with the hole comes from the cost in total energy of taking an electron from one atom's O 1s, In 3d, Ga 2p or Zn 2p shell and out of the cell, while the valence electrons relax, without spin, and the atoms and the other core electrons are held. That cost less the 1s level's depth is set against its mean over eight O, or two atoms of that metal, drawn at random from the perfect cell, and the difference is added to the initial-state shift. A defect's cell is aligned with the perfect one on the levels of the half of the atoms that lie furthest from the defect. The atoms described are any hydroxyl's O, the nearest metal to any H on metal and, where electrons are trapped, the nearby metal or pair of metals whose spheres gain most s electrons in r²SCAN. Beside an H, those must also match the metals that hold the electrons in our DFT code. If that leaves no O or no metal, the most changed one is added, which is that within 4 Å whose 1s level the defect moves most, up or down. In, Ga and Zn count as bonded to O within 2.65, 2.35 and 2.5 Å, and to H within 2.45, 2.2 and 2.25, and H to O within 1.3.", "film's_making": "The film is modelled by 8 cubic, periodic and stoichiometric cells of 168 atoms, with no surface and no hydrogen of their own. A learned potential cooled each from a melt, at 270 K/ps from 1,900 to 700 K, at no pressure. r²SCAN relaxed the cells to zero pressure, though a cube keeps a shear stress of about 1 GPa, and aged them: it put a vacancy (neutral, and +2) or a proton at each O, or a hydride beside each metal atom, relaxed, undid that and relaxed again, and kept any form that was over 0.04 eV lower with no O–O or metal–metal bond. A wider search can still find lower ones. A sputtered or ALD film isn't made so, and its structure may differ.", "known_errors": "An initial-state shift can have the wrong sign beside a defect: in our first 450 or so defects, r²SCAN's hole added 0.4 to 1.0 eV at a hydroxyl, and took 0.3 to 1.0 eV from a metal with trapped electrons, 0.2 ± 0.1 from a hydride's metal and 0.1 ± 0.2 from an O beside a vacancy. Beside a charged defect that was alone, with no free carriers, the shifts would be roughly 0.2 eV higher for each positive charge and lower for each negative one, which can be 100% of them, and that isn't added. The few drawn atoms leave the zero of the shifts with a hole unsure by about 0.04 eV, or 8% of a shift of 0.5 eV. In five defects' cells, a cutoff of 600 eV or four k-points moved r²SCAN's shifts by at most 0.01 eV, or 2% of their mean size. Between gases, such shifts were within about 5% of those of PySCF with all electrons, though each metal had only two or three gases. No larger cell was tried, and no second code has repeated a film.", "lab_check": "Against hydroxyls' measured O 1s shifts in eight crystalline hydroxides and oxyhydroxides, r²SCAN's were 14% (0.16 eV) off on average, mostly too small, which passes our bar of 25%. LAK's and HSE06's were 12% off. In amorphous InGaZnO₄, ZnGa₂O₄ and ZnAl₂O₄, seven separations of O 1s from a metal's line, less the same in that metal's own oxide, were 92% (0.23 eV) off in r²SCAN, which misses that bar, though the sources themselves scatter by 0.1 to 0.3 eV. The shifts of metal–metal bonds in GaSe and InSe had the right sign and were 33% too small, but are too few for a test. No shift at a vacancy or a hydride was checked.", "series": "XPS shifts: added H atoms in amorphous InGaZnO₄ (cooled at 270 K/ps)", "cell": {"name": "cell 3, site 91", "atoms_with_no_defect": "In24 Ga24 Zn24 O96", "side_Å": 13.01, "film's_density_g/cm³": 5.75}, "charge": "−1", "hydrogen_is": "a hydroxyl", "atoms_within_4_Å_of_the_defect_or_described_below,_by_their_numbers_in_this_cell,_xyz_in_Å": "H 168: 0.00 0.00 0.00; O 83: -0.57 0.67 -0.40; O 91: 1.88 -0.52 0.27; Zn 58: 0.66 2.27 -0.42; Ga 40: -2.31 -0.03 -0.79; Ga 37: 1.27 -1.05 1.94; O 132: -0.54 -1.39 2.19; In 21: 0.54 0.18 -2.59; Zn 70: 1.35 -2.02 -1.17; O 143: -1.55 -0.75 -2.51; O 104: 1.87 2.41 1.11; O 165: -3.08 0.73 0.86; O 146: -0.88 1.99 2.53; O 134: 1.76 2.04 -2.06; O 79: -2.97 -1.75 -0.39; O 75: 1.34 0.32 3.19; O 111: 0.35 -3.46 -0.23; Ga 30: 0.97 2.08 2.67; In 11: -1.80 0.14 3.12; Zn 49: -1.61 -3.27 -0.19; Ga 25: 3.70 -0.07 0.17; O 147: -0.41 3.77 -0.32", "about_this_form": ["This form is a minimum in r²SCAN, but not in HSE06. Relaxing it in HSE06 in our DFT code led to another structure, with a move of 0.7 Å and a formation energy about 0.2 eV lower. All values here, HSE06's included, are at r²SCAN's structure.", "In r²SCAN this form's highest filled level lies over the conduction edge or within 0.3 eV of it, so in a larger cell the band may take its electrons.", "Its H is bonded as at charge +1, and metals nearby trap the two further electrons. Except in Ga-rich films with no In, such forms nearly always lie over their site's form at +1 in HSE06, even with the Fermi level at the conduction edge."], "atoms": [{"line": "O 1s of atom 83", "is": "a hydroxyl's O", "neighbours_(and_how_many_O_each_metal_has)": "Ga at 1.92 Å (5 O), Zn at 2.01 Å (4 O), In at 2.50 Å (5 O); H at 0.971 Å", "from_the_defect_Å": 0.97, "in_the_perfect_film": "Ga at 1.84 Å (5 O), Zn at 1.92 Å (4 O), In at 2.10 Å (5 O)", "moved_from_there_Å": 0.28, "initial-state_shift_in_r²SCAN_eV": 0.99, "of_which_the_change_from_the_perfect_film_eV": 1.25, "shift_with_the_hole_eV": {"r²SCAN": 1.54, "LAK": 1.63, "HSE06": 1.47}}, {"line": "In 3d of atom 21", "is": "a metal with a share of the trapped electrons", "neighbours": "O at 2.14, 2.28, 2.29, 2.37 and 2.50 Å; nearest metal Zn at 2.75 Å", "from_the_defect_Å": 2.65, "in_the_perfect_film": "O at 2.09, 2.10, 2.13, 2.19 and 2.20 Å; nearest metal Zn at 2.89 Å", "moved_from_there_Å": 0.33, "s_electrons_gained_in_r²SCAN": 0.17, "initial-state_shift_in_r²SCAN_eV": 0.14, "of_which_the_change_from_the_perfect_film_eV": -0.05, "shift_with_the_hole_eV": {"r²SCAN": -0.85, "LAK": -0.85, "HSE06": -1.08}}], "other_atoms_within_4_Å": {"columns": "the atom (and its neighbours), its distance from the defect in Å, its initial-state shift in r²SCAN, and the change in that from the perfect film, in eV", "rows": ["O 91 (Ga2Zn) 1.97 0.25 -0.16", "Zn 58 (4 O) 2.40 -0.22 0.26", "Ga 40 (5 O) 2.45 0.10 0.25", "Ga 37 (4 O) 2.55 -0.24 -0.10", "O 132 (In2Ga) 2.65 -0.17 0.07", "Zn 70 (4 O) 2.70 0.46 -0.37", "O 143 (In2GaZn) 3.04 -0.27 -0.03", "O 104 (Ga2Zn) 3.25 0.23 0.02", "O 165 (InGa2, was In2Ga2) 3.28 0.17 -0.05", "O 146 (In2Ga) 3.34 0.09 0.01", "O 134 (In2GaZn) 3.39 -0.14 0.05", "O 79 (GaZn3) 3.47 0.25 0.02", "O 75 (InGa2) 3.48 0.26 -0.03", "O 111 (InZn3) 3.48 0.15 -0.17", "Ga 30 (4 O) 3.52 0.00 0.03", "In 11 (5 O, was 6 O) 3.61 0.05 0.06", "Zn 49 (4 O) 3.65 0.00 0.00", "Ga 25 (4 O) 3.71 -0.23 -0.03", "O 147 (InZn2) 3.81 -1.12 0.02"]}, "initial-state_shifts_in_r²SCAN_of_the_cell's_95_O_other_than_a_hydroxyl's": {"mean_change_from_the_perfect_film_of_the_11_within_4_Å_eV": -0.02, "greatest_eV": {"here": 0.92, "at_the_same_sites_in_the_perfect_film": 1.0}, "number_over_+0.8_eV": {"here": 5, "at_the_same_sites_in_the_perfect_film": 6}}, "rough_addition_to_the_shifts_beside_the_defect_if_it_were_alone,_with_no_background_or_free_carriers,_as_a_point_charge_in_the_film's_calculated_static_permittivity_eV": -0.21, "mean_seconds_for_one_hole_on_16_vCPUs,_with_the_last_two_starting_from_r²SCAN's_orbitals": {"the start in PBEsol": 210, "r²SCAN": 340, "LAK": 424, "HSE06": 2614}, "run_times": ["r²SCAN ground state, with core levels and field gradients, in VASP, 2 runs (168 to 169 atoms): 597 to 626 s each on 16 vCPUs (AMD EPYC).", "single points with a core hole in r²SCAN, then LAK, then HSE06, in VASP, 2 runs (169 atoms): 2,769 to 4,410 s each on 16 vCPUs (AMD EPYC).", "LAK ground state, with core levels and field gradients, in VASP (169 atoms): 956 s on 16 vCPUs (Intel Xeon).", "HSE06 ground state, with core levels and field gradients, in VASP (169 atoms): 2,866 s on 16 vCPUs (Intel Xeon)."]}